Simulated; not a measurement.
{"formula": "CeBr4", "space_group": "C2/m", "property": "spin–orbit splittings at the band edges", "method": {"name": "r²SCAN with spin–orbit coupling", "program": "dft", "known_error": "In our tests on 11 semiconductors with no atom heavier than tellurium, r²SCAN's split-off energies were typically 5% under the measured ones (in Carrier and Wei, arXiv:cond-mat/0403409), while its gaps are usually too narrow, and its spin splittings have had only one test against measurement (Sakano et al., arXiv:1205.3005)."}, "notes": ["The bands, and so the gap, were made self-consistent with spin–orbit coupling, with no atom moved.", "The crystal has an inversion, which with time reversal keeps every level twofold, so no band's spins are split.", "Coordinates of k are in the reciprocal axes of the conventional cell.", "The remaining notes are on the crystal's structure and ground state.", "r²SCAN leaves the 4f electron of trivalent Ce at the Fermi level, which can make an insulator a metal. A partly filled 4f shell has several states in r²SCAN, and a calculation can end in one that is up to 0.1 eV per atom above the lowest.", "The gap of a halide in r²SCAN+rVV10 is typically 25 to 35% too narrow, by our tests."], "caution": "The crystal's structure or ground state is in some doubt; see the notes after the results.", "values": {"r²SCAN_gap_without_the_coupling_eV": 1.1, "r²SCAN_gap_with_the_coupling_eV": 0.98, "valence_top_at": "near k = (0.33, 0, −0.29)", "conduction_bottom_at": "near k = (0.67, 0, −0.33)", "valence_spin_splitting_meV": 0, "valence_spin_splitting_coefficient_α_eV_Å": 0, "conduction_spin_splitting_meV": 0, "conduction_spin_splitting_coefficient_α_eV_Å": 0}, "structure": {"cell": {"a": 11.062, "b": 8.838, "c": 6.964, "beta": 96.61}, "sites": [["Ce", "4i", 0.1972, 0, 0.4394], ["Br", "4i", 0.0595, 0, 0.759], ["Br", "4i", 0.3359, 0, 0.1522], ["Br", "8j", 0.1341, 0.3074, 0.3257]], "relaxed_in": "r²SCAN+rVV10", "starting_structure": "a calculated one, made by putting other elements into a structure from the Materials Project or the Crystallography Open Database and relaxing it with the learned potential PET-OMat"}, "ground_state": {"method": "r²SCAN+rVV10", "program": "dft", "energy_above_hull_meV_per_atom": 20, "magnetic_order": "none"}, "notes_on_the_results": {"notes": ["Without the coupling, neither edge is a threefold level that lies clear of the other bands, so no split-off energy is given.", "The remaining notes are on the crystal's structure and ground state.", "The crystal lies 20 meV per atom above another structure of this formula, one built by analogy with a form of ThBr₄, in space group I4_1/a.", "Its Ce comes out tetravalent, with no moment, which is doubtful in a compound without N, O, F or Cl: in our tests Ce was trivalent in all 30 such compounds that had a gap and a measured structure, though most of their formulas ask for that. So the real crystal, if it exists, may have moments on Ce, and then a narrower gap or none, whatever the method's usual error."]}, "run_times": {"this_property": ["r²SCAN single point, 2 runs (10 atoms): 10 s (30 k-points) and 28 s (147 k-points) on 4 vCPUs (Intel Xeon).", "r²SCAN single point with band energies (10 atoms, 30 k-points, bands at 77 k-points): 8 s on 16 vCPUs (Intel Xeon).", "r²SCAN single point with band energies, 2 runs (10 atoms, 30 k-points, bands at 30 k-points): 14 to 18 s each on 4 vCPUs (Intel Xeon).", "r²SCAN+SOC single point with band energies (10 atoms, 30 k-points, with a search for the band edges over many further k-points): 10 s on 16 vCPUs (Intel Xeon).", "Together these used 9.5 vCPU-minutes."]}}